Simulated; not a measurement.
{"formula": "TiOBr", "space_group": "Pmmn", "property": "relaxed structure and ground state", "method": {"name": "PBEsol", "program": "VASP 6.6.1", "in_general": "The crystal is relaxed with density functional theory in VASP, a plane-wave PAW code, using PBEsol, a GGA functional, with spin. DFT starts from a learned potential's guess (PET-MAD or PET-OMat) where that lies near the starting structure, and from the starting structure too where the guess goes far. A few collinear magnetic orders are tried wherever a moment survives, and the relaxation keeps the starting symmetry unless such an order lowers it. All this is at 0 K, for perfectly ordered crystals, without zero-point energy, spin–orbit coupling, a Hubbard U or long-range dispersion forces. VASP gives the energies, forces and stresses, and our own optimiser moves the atoms and the cell, with the stress corrected for the finite cutoff."}, "structure": {"origin_choice": 2, "cell": {"a": 3.336, "b": 4.003, "c": 8.165}, "sites": [["Ti", "2a", 0.25, 0.25, 0.075], ["O", "2b", 0.25, 0.75, 0.0687], ["Br", "2b", 0.25, 0.75, 0.6865]], "relaxed_in": "PBEsol", "starting_structure": "a measured one from the Crystallography Open Database", "before_relaxation": {"space_group": "Pmmn", "origin_choice": 2, "cell": {"a": 3.487, "b": 3.787, "c": 8.529}, "sites": [["Ti", "2a", 0.25, 0.25, 0.1108], ["O", "2b", 0.25, 0.75, 0.055], ["Br", "2b", 0.25, 0.75, 0.672]]}}, "values": {"volume_Å3_per_atom": 18.17, "density_g_per_cm3": 4.38, "formation_energy_eV_per_atom": -2.21, "band_gap_eV": 0.0, "magnetic_order": "none"}, "measured": ["Measured at an unlisted temperature: a = 3.487 Å, b = 3.787 Å and c = 8.529 Å (Zeitschrift für anorganische und allgemeine Chemie 387, 137, 1972; COD 1523160). The relaxed volume is 3.2% smaller. In the measured cell, the relaxed fractional coordinates put the farthest atom 0.30 Å from its measured place."], "notes_on_the_results": {"notes": ["Relaxed TiOBr: space group Pmmn, 6 atoms in the primitive cell, 18.17 Å³ per atom, 4.38 g/cm³", "Neighbours: Ti has 4 O (2 at 2.00 and 2 at 2.04 Å) and 2 Br at 2.56 Å [TiO₄Br₂ octahedron, angles 81 to 110°]. O has 4 Ti (2 at 2.00 and 2 at 2.04 Å). Br has 2 Ti at 2.56 Å (81° apart). The shortest Ti–Ti distance is 2.88 Å.", "The strongest bonds, judged by their lengths, form layers, and the shortest contact between those is Br–Br at 4.01 Å.", "DFT ends in this structure both from the starting structure and from a learned potential's guess.", "Formation energy: −2.210 eV per atom, from ω-Ti (space group P6/mmm; PBEsol puts this form 14 meV per atom lower than hcp Ti), O₂ molecules and solid Br₂ (space group Cmce).", "Magnetism: no moments. Weak ones appear on a coarse mesh of k-points, but not on the finest.", "Band gap (PBEsol): none, so it is a metal. The density of states at the Fermi level, averaged over about 0.1 eV, is 0.56 per eV per atom."]}, "run_times": {"this_calculation": ["VASP, PBEsol single point, 12 runs (light settings): from 11 s (6 atoms, 120 k-points) to 2.5 min (12 atoms, 60 k-points, spin-polarised) on 16 vCPUs, summing to 11 min.", "The learned potential PET-OMat, finite-difference Hessian to precondition DFT's relaxation, 5 runs (6 atoms): 8 to 11 s each on 4 vCPUs, summing to 49 s.", "VASP, PBEsol relaxation, 5 runs (6 atoms, spin-polarised): from 3.4 min (432 k-points, 4 steps) to 7.1 min (72 k-points, 11 steps) on 16 vCPUs, summing to 26 min.", "VASP, PBEsol single point with band energies (6 atoms, 400 k-points, bands at 197 k-points): 1.9 min on 16 vCPUs (AMD EPYC).", "Together these used 10 vCPU-hours."]}}